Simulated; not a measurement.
{"property": "core-level binding energies and their shifts (XPS)", "surface": "α-cristobalite SiO₂(101) with 4.9 single silanols per nm²", "species": "What this step leaves on the surface.", "step": "Ligand swap with a co-reactant, on α-cristobalite SiO₂(101) with 4.9 single silanols per nm²: first Ge(OMe)₄ binds at O–H and loses OMe as MeOH; and in this step Sb(SiMe₃)₃ binds to the grafted group, whose OMe leaves with one SiMe₃", "equation": "O–Ge(OMe)₃* + Sb(SiMe₃)₃ → O–Ge(OMe)₂(Sb(SiMe₃)₂)* + SiMe₃(OMe)", "notation": "A star marks what is bound to the surface. The atoms before a grafted atom count the surface's hydrogens that its ligands have taken, and it may be bonded to more. OMe is methoxo and SiMe₃ is trimethylsilyl.", "molecules": ["Ge(OMe)₄, tetramethoxygermane", "Sb(SiMe₃)₃, tris(trimethylsilyl)antimony"], "structure_from": "r²SCAN+rVV10 in our DFT code relaxed it, after a search with a learned potential. In that functional the step's energy is -1.59 eV, where a negative one is downhill. That doesn't show that the step occurs, and the product may have lower forms.", "series": ["Core levels after a step on α-cristobalite SiO₂(101) with 4.9 single silanols per nm²: first GeL₄ binds at O–H and loses L as HL; and in this step Sb(SiMe₃)₃ binds to the grafted group, whose L leaves with one SiMe₃, changing the ligand L", "Core levels after a step on α-cristobalite SiO₂(101) with 4.9 single silanols per nm²: first Ge(OMe)₄ binds at O–H and loses OMe as MeOH; and in this step a molecule binds to the grafted group, whose OMe leaves with one SiMe₃, changing the molecule"], "slab": "The slab was cut from the bulk crystal, with two sheets of tetrahedra. Its lowest layers are held at the bulk's places, and their cut bonds are capped with H. Its top was annealed with the learned potential PET-MAD-S 1.6, and r²SCAN+rVV10 then chose among several forms. Here its cell has 66 O, 34 Si, 39 H, Ge, 8 C and Sb in all, on 1.63 nm², which makes 0.61 of the added species per nm².", "definition": "A binding energy is the energy that takes one electron out of that atom's core shell, with the other electrons relaxed and the nuclei held, as in the main line of an X-ray photoelectron spectrum (XPS). It counts from the clean face's vacuum level, with the substrate's own lines held where they are on the clean face, as spectra are aligned in practice. A measured spectrum counts from the sample's Fermi level, and so lies several eV lower, so it's the distances between the lines here, the substrate's included, that compare with one. A shift is this line less the other, so that a positive one is a higher binding energy. Its initial-state part is the change in the depth of the shell's Kohn–Sham level without a hole, and its final-state part is the rest, which is negative where the hole is better screened. Satellites, multiplets and vibrations are left out.", "method": "Plane-wave PAW DFT in VASP 6.6.1, in r²SCAN, HSE06 and PBEsol, all on that one structure, with a cutoff of 450 eV, real-space projectors, Gaussian smearing of 0.05 eV, the Γ point, and the Coulomb kernel cut off across the vacuum. The PAW files are O, Si_GW, H, Ge_d, C and Sb_d_GW. Each energy is the difference of two self-consistent total energies, with and without the hole (ΔSCF). The hole is spherical and has no spin, and the rest of the core is frozen. The runs have no spin. The electron leaves the slab. Our own classical correction turns the thin slab, with a hole in every cell, into a thick solid with one hole. It treats the hole as a charge in a layered dielectric (after Komsa and Pasquarello, Phys. Rev. Lett. 110, 095505, 2013), whose permittivity is the slab's own answer to a field in r²SCAN. With a hole the bands' fillings are held, with few or no empty bands, so VASP's warnings of too few bands and of their order are expected. The energy is minimised until a step gains under 3 meV, or for at most 16 steps (twice, if those still gain over 30), in PBEsol from the ground state's orbitals, and then in each other functional from the last one's. That aims at the state which grows out of the ground state, though where the hole pulls an empty level down, electrons can drift into it. Ge's 3d shell is in the valence, so a hole in its 3p shell stands in for one in 3d. Charges are Bader's, from critic2, and count the hole's own. They're only a rough guide to a shift, since a hole makes its atom's basin swell, and the border between two atoms of one element moves easily. So a species' gain of Bader electrons overstates what the hole draws from the slab, most of all where its atom is bonded to the surface. A bond here is a distance within about 0.4 Å of the sum of two covalent radii. For H that is 0.3 Å, so a line's fragment may be named without an H that bridges to the surface.", "scale": "The calculation gives only differences, so each functional is made to match one measured line of each element, which no shift depends on: Ge 3d5/2 at 36.85 eV in GeH4 gas (our estimate from the unresolved doublet's 36.9 eV in Perry and Jolly, 1973, on a later calibration); Sb 3d5/2 at 528.2 eV from the Fermi level in antimony (as given by the X-Ray Data Booklet), with HSE06 made to match r²SCAN on SbH3 gas instead; Si 2p3/2 at 107.1 eV in SiH4 gas (our estimate from the 107.3 eV that Ozaki et al., 2016 give for Si 2p, which we take for the doublet's centre); O 1s at 539.9 eV in H2O gas (as given by Ozaki et al., 2016); C 1s at 290.84 eV in CH4 gas (as given by Wang and Chong, 2025). ", "known_errors": "Our lab check was on OH, water and small molecules on oxides, half of them on TiO₂. r²SCAN missed 14 measured shifts between two lines of one element in one sample by 0.30 eV on average, or 11% of their mean size (HSE06 by 0.31 eV and PBEsol by 0.29 eV), and by 1.1 at most, and had the right sign in 14 of the 14 of 0.2 eV or more. It missed 4 distances between lines of unlike elements by 0.34 eV on average, or 0.16% (HSE06 by 0.26 eV and PBEsol by 0.53 eV), and by 0.5 at most. That met our own marks. It had no case like this one, with such a species on this sort of substrate, so these values' errors may be larger. The scale of Sb is set in a metallic crystal, and carries over to other materials less well. On such scales r²SCAN's binding energies of gases were off from measurements by -0.1 to +0.1 eV for Sn, -1.2 to -0.3 eV for Ti, -1.1 to -0.3 eV for Cr, +0.3 to +0.4 eV for Fe and +0.2 to +0.9 eV for Co (at most 0.3%), and no other element was tested. A distance between such a line and another element's has that error too, and shifts between like compounds should be surer. On the molecules by which we chose the PAW files, r²SCAN's shifts differed on average from those of all-electron PySCF, whose whole core relaxes, by 0.04 eV for Ge (1%; 5 molecules; 0.10 eV in the final-state part alone), 0.01 eV for Sb (0%; 3 molecules; 0.03 eV in the final-state part alone), 0.18 eV for Si (7%; 6 molecules; 0.11 eV in the final-state part alone), 0.03 eV for O (2%; 8 molecules; 0.05 eV in the final-state part alone) and 0.05 eV for C (1%; 10 molecules; 0.03 eV in the final-state part alone). In tests on a few insulators and semiconductors, a line moved by 0.03 eV on average and 0.16 at most with the holes twice as far apart, at the same coverage (21 holes, in PBEsol); by 0.03 eV on average and 0.10 at most with a thicker slab (9 holes, in PBEsol); by 0.01 eV on average and 0.08 at most with a finer k-mesh (15 holes, in PBEsol); by 0.03 eV on average and 0.13 at most with a cutoff of 600 eV and exact projectors (9 holes, in r²SCAN). Between our thin slabs of one compound, the distance of the substrate's own lines from each other varies by up to about 0.4 eV (0.7 in SrTiO₃). No shift of a surface species from a free molecule was checked against measurements, and such a one also has the error of the face's vacuum level. The lines are for this coverage, and include the field of the species in the other cells. In three PBEsol tests outside metals, a quarter of the coverage moved a line by 0.14 to 0.37 eV, or 14 to 27% of the species' change to the vacuum level. A line also depends on its structure: bonds 0.02 Å shorter moved one molecule's Hf 4f by 0.22 eV.", "substrate": {"about": "Its own lines are of a hole on one atom near the clean slab's middle, which is only 4 Å under its outermost atoms, moved by their initial-state shifts to the mean of that element's atoms there.", "binding_energy_eV": {"Si 2p3/2": {"r²SCAN": 108.64, "HSE06": 108.69, "PBEsol": 108.4}, "O 1s": {"r²SCAN": 537.97, "HSE06": 537.95, "PBEsol": 537.94}}, "electronic_permittivity_in_the_slab's_middle_in_r²SCAN": 2.2, "change_of_the_vacuum_level_from_the_clean_face's_in_r²SCAN_eV": -0.88}, "lines": [{"line": "Ge 3d5/2", "atom": "Ge1", "which_is": "Ge in C8H24GeO2SbSi2, bonded to 2 O and Sb, and to O of the surface", "atoms_like_it_with_itself": 1, "bond_lengths_ang": {"O": [1.79, 1.8], "Sb": [2.59], "surface O": [1.77]}, "height_over_the_clean_face's_outermost_heavy_atom_ang": 1.6, "doubt": "Its energy was slow to settle, probably as electrons drifted into a level that the hole pulls down. So every functional's value may include some or all of that transfer, and a measured line may be split, or lie higher. ", "binding_energy_eV": {"r²SCAN": 36.98, "HSE06": 37.1, "PBEsol": 36.88}, "shifts": [{"from": "free Ge(OMe)4's Ge bonded to 4 O", "eV": {"r²SCAN": -0.39, "HSE06": -0.41, "PBEsol": -0.42}, "initial-state_part_in_r²SCAN_eV": 0.91, "final-state_part_in_r²SCAN_eV": -1.3}], "in_r²SCAN": {"bader_charge_without_and_with_the_hole_e": [1.7, 1.84], "species'_gain_of_bader_electrons_with_the_hole": 0.18, "correction_for_the_hole's_images_already_included_eV": 2.28}}, {"line": "Sb 3d5/2", "atom": "Sb2", "which_is": "Sb in C8H24GeO2SbSi2, bonded to Ge and 2 Si", "atoms_like_it_with_itself": 1, "bond_lengths_ang": {"Ge": [2.59], "Si": [2.6, 2.61]}, "height_over_the_clean_face's_outermost_heavy_atom_ang": 3.7, "doubt": "Its energy was slow to settle, probably as electrons drifted into a level that the hole pulls down. So every functional's value may include some or all of that transfer, and a measured line may be split, or lie higher. ", "binding_energy_eV": {"r²SCAN": 534.02, "HSE06": 534.08, "PBEsol": 534.07}, "shifts": [{"from": "free Sb(SiMe3)3's Sb bonded to 3 Si", "eV": {"r²SCAN": 1.06, "HSE06": 1.09, "PBEsol": 1.02}, "initial-state_part_in_r²SCAN_eV": 1.61, "final-state_part_in_r²SCAN_eV": -0.55}], "in_r²SCAN": {"bader_charge_without_and_with_the_hole_e": [-0.28, -0.45], "species'_gain_of_bader_electrons_with_the_hole": 0.11, "correction_for_the_hole's_images_already_included_eV": 2.33}}, {"line": "Si 2p3/2", "atom": "Si3", "which_is": "Si in C8H24GeO2SbSi2, bonded to 3 C and Sb", "atoms_like_it_with_itself": 2, "bond_lengths_ang": {"C": [1.86, 1.87, 1.87], "Sb": [2.61]}, "height_over_the_clean_face's_outermost_heavy_atom_ang": 2.4, "doubt": "Its energy was slow to settle, probably as electrons drifted into a level that the hole pulls down. So every functional's value may include some or all of that transfer, and a measured line may be split, or lie higher. ", "binding_energy_eV": {"r²SCAN": 105.86, "HSE06": 105.9, "PBEsol": 105.91}, "shifts": [{"from": "the substrate's own line", "eV": {"r²SCAN": -2.79, "HSE06": -2.79, "PBEsol": -2.49}, "initial-state_part_in_r²SCAN_eV": -1.66, "final-state_part_in_r²SCAN_eV": -1.13}, {"from": "free Sb(SiMe3)3's Si bonded to 3 C and Sb", "eV": {"r²SCAN": 0.51, "HSE06": 0.52, "PBEsol": 0.51}, "initial-state_part_in_r²SCAN_eV": 1.02, "final-state_part_in_r²SCAN_eV": -0.51}], "in_r²SCAN": {"bader_charge_without_and_with_the_hole_e": [2.29, 1.23], "species'_gain_of_bader_electrons_with_the_hole": 0.07, "range_of_the_like_atoms'_initial-state_shifts_from_this_one_eV": [0.0, 0.08], "correction_for_the_hole's_images_already_included_eV": 2.31}}, {"line": "O 1s", "atom": "O4", "which_is": "O in C8H24GeO2SbSi2, bonded to C and Ge", "atoms_like_it_with_itself": 2, "bond_lengths_ang": {"C": [1.43], "Ge": [1.8]}, "hydrogen_bonds": ["accepted from O, 1.79 Å from the H"], "height_over_the_clean_face's_outermost_heavy_atom_ang": 1.2, "doubt": "Its energy was slow to settle, probably as electrons drifted into a level that the hole pulls down. So every functional's value may include some or all of that transfer, and a measured line may be split, or lie higher. ", "binding_energy_eV": {"r²SCAN": 537.6, "HSE06": 537.58, "PBEsol": 537.71}, "shifts": [{"from": "the substrate's own line", "eV": {"r²SCAN": -0.37, "HSE06": -0.37, "PBEsol": -0.23}, "initial-state_part_in_r²SCAN_eV": 0.36, "final-state_part_in_r²SCAN_eV": -0.73}, {"from": "free Ge(OMe)4's O bonded to C and Ge", "eV": {"r²SCAN": -0.22, "HSE06": -0.27, "PBEsol": -0.23}, "initial-state_part_in_r²SCAN_eV": 0.94, "final-state_part_in_r²SCAN_eV": -1.16}], "in_r²SCAN": {"bader_charge_without_and_with_the_hole_e": [-1.19, -0.7], "species'_gain_of_bader_electrons_with_the_hole": 0.12, "range_of_the_like_atoms'_initial-state_shifts_from_this_one_eV": [0.0, 0.06], "correction_for_the_hole's_images_already_included_eV": 2.25}}, {"line": "C 1s", "atom": "C5", "which_is": "C in C8H24GeO2SbSi2, bonded to 3 H and Si", "atoms_like_it_with_itself": 6, "bond_lengths_ang": {"H": [1.09, 1.09, 1.1], "Si": [1.86]}, "height_over_the_clean_face's_outermost_heavy_atom_ang": 2.4, "doubt": "Its energy was slow to settle, probably as electrons drifted into a level that the hole pulls down. So every functional's value may include some or all of that transfer, and a measured line may be split, or lie higher. ", "binding_energy_eV": {"r²SCAN": 289.68, "HSE06": 289.7, "PBEsol": 289.72}, "shifts": [{"from": "free Sb(SiMe3)3's C bonded to 3 H and Si", "eV": {"r²SCAN": 0.16, "HSE06": 0.17, "PBEsol": 0.15}, "initial-state_part_in_r²SCAN_eV": 0.75, "final-state_part_in_r²SCAN_eV": -0.59}], "in_r²SCAN": {"bader_charge_without_and_with_the_hole_e": [-0.76, -1.44], "species'_gain_of_bader_electrons_with_the_hole": 0.06, "range_of_the_like_atoms'_initial-state_shifts_from_this_one_eV": [-0.12, 0.31], "correction_for_the_hole's_images_already_included_eV": 2.32}}, {"line": "C 1s", "atom": "C6", "which_is": "C in C8H24GeO2SbSi2, bonded to 3 H and O", "atoms_like_it_with_itself": 2, "bond_lengths_ang": {"H": [1.09, 1.09, 1.1], "O": [1.43]}, "height_over_the_clean_face's_outermost_heavy_atom_ang": 1.3, "doubt": "Its energy was slow to settle, probably as electrons drifted into a level that the hole pulls down. So every functional's value may include some or all of that transfer, and a measured line may be split, or lie higher. ", "binding_energy_eV": {"r²SCAN": 291.88, "HSE06": 291.9, "PBEsol": 291.83}, "shifts": [{"from": "free Ge(OMe)4's C bonded to 3 H and O", "eV": {"r²SCAN": -0.28, "HSE06": -0.3, "PBEsol": -0.29}, "initial-state_part_in_r²SCAN_eV": 0.73, "final-state_part_in_r²SCAN_eV": -1.01}], "in_r²SCAN": {"bader_charge_without_and_with_the_hole_e": [0.56, -0.55], "species'_gain_of_bader_electrons_with_the_hole": 0.08, "range_of_the_like_atoms'_initial-state_shifts_from_this_one_eV": [0.0, 0.19], "correction_for_the_hole's_images_already_included_eV": 2.23}}, {"line": "O 1s", "atom": "O7", "which_is": "surface O bonded to Si, and to Ge of the species", "atoms_like_it_with_itself": 1, "bond_lengths_ang": {"Si": [1.61], "species Ge": [1.77]}, "height_over_the_clean_face's_outermost_heavy_atom_ang": 0.1, "doubt": "Its energy was slow to settle, probably as electrons drifted into a level that the hole pulls down. So every functional's value may include some or all of that transfer, and a measured line may be split, or lie higher. ", "binding_energy_eV": {"r²SCAN": 537.21, "HSE06": 537.2, "PBEsol": 537.27}, "shifts": [{"from": "the substrate's own line", "eV": {"r²SCAN": -0.76, "HSE06": -0.75, "PBEsol": -0.68}, "initial-state_part_in_r²SCAN_eV": -0.03, "final-state_part_in_r²SCAN_eV": -0.73}], "in_r²SCAN": {"bader_charge_without_and_with_the_hole_e": [-1.46, -0.84], "correction_for_the_hole's_images_already_included_eV": 2.2}}], "agreement_of_the_functionals": {"shifts_whose_sign_they_agree_on": 9, "shifts_whose_sign_they_disagree_on": 0, "their_mean_span": "0.08 eV, or 11% of the shifts' mean size"}, "clean_face's_top_atoms'_binding_energies_in_r²SCAN_eV": ["O bonded to H and Si, 0.3 Å deep: 538.52", "Si bonded to 4 O, 1.4 Å deep: 108.74", "O bonded to 2 Si, 1.3 Å deep: 538.13", "Si bonded to 4 O, 1.8 Å deep: 108.64", "O bonded to 2 Si, 1.9 Å deep: 538.04", "Si bonded to 4 O, 2.3 Å deep: 108.73", "O bonded to 2 Si, 2.9 Å deep: 537.98", "Si bonded to 4 O, 2.9 Å deep: 108.63"], "structure": {"about": "In Å, with z along the outward normal. The atoms with lines are numbered, and the rest of the species and the slab's nearest atoms follow.", "cell_ang": [[12.857, 0.0, 0.0], [-2.052, 12.692, 0.0], [0.0, 0.0, 25.0]], "atoms": ["Ge1 0.00 0.00 0.00", "Sb2 1.53 0.31 2.07", "Si3 3.74 0.74 0.75", "O4 -0.87 1.52 -0.41", "C5 1.66 -3.20 0.77", "C6 -0.14 2.75 -0.39", "O7 0.67 -0.68 -1.49", "C -2.34 -0.80 1.21", "O -1.37 -1.13 0.21", "H -3.00 0.00 0.86", "H -2.93 -1.69 1.41", "H -1.86 -0.47 2.14", "H 0.52 2.80 0.49", "H 0.45 2.87 -1.30", "H -0.87 3.56 -0.33", "C 5.05 0.89 2.09", "C 3.55 2.39 -0.11", "C 4.21 -0.61 -0.44", "H 6.01 1.12 1.61", "H 4.82 1.69 2.79", "H 5.17 -0.04 2.65", "H 2.78 2.36 -0.88", "H 3.31 3.19 0.59", "H 4.50 2.63 -0.61", "H 5.14 -0.33 -0.95", "H 4.39 -1.57 0.06", "H 3.45 -0.76 -1.21", "C 0.37 -2.79 3.50", "Si 1.77 -2.26 2.38", "C 3.42 -2.56 3.21", "H -0.60 -2.62 3.02", "H 0.45 -3.86 3.72", "H 0.38 -2.25 4.45", "H 1.79 -4.27 0.97", "H 0.69 -3.06 0.30", "H 2.44 -2.89 0.07", "H 3.49 -3.61 3.51", "H 3.55 -1.95 4.11", "H 4.25 -2.35 2.54", "Si 0.85 -0.07 -2.98", "H -2.33 -1.33 -1.25", "H -2.47 1.92 -1.12", "H 1.55 -4.16 -1.52", "O 6.48 1.98 -1.94", "O 2.12 0.94 -2.94", "O 0.72 -4.46 -1.89", "O -0.47 0.76 -3.40", "O 1.08 -1.25 -4.06", "O -3.06 -1.25 -1.90", "O -3.21 2.39 -1.55", "O 4.28 -4.06 -1.59", "O 0.88 4.17 -3.68", "O 3.26 -2.46 -3.38", "O -1.64 4.03 -2.96", "H 6.32 4.65 -1.40", "O 3.30 3.23 -3.58", "H 3.52 5.19 -1.62", "O 5.85 -2.37 -2.95", "O 4.64 1.03 -3.63", "O 2.62 5.25 -1.98", "Si 3.18 1.66 -3.92", "H 7.40 1.94 -1.64", "Si 6.21 1.35 -3.42"]}, "run_times": ["the ground state of a slab in VASP, in PBEsol and then r²SCAN and then HSE06, with its answer to a field (149 atoms): 3,527 s on 16 vCPUs (Intel Xeon).", "a core hole of a slab in VASP, in PBEsol and then r²SCAN and then HSE06, 7 runs (149 atoms): 1,662 to 2,236 s each on 16 vCPUs (AMD EPYC, Intel Xeon)."]}